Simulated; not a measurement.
{"step": "MoOCl3* → MoCl3* + O*", "face": "hexagonal MoSi₂(10-11)", "about": "Part of a network of reactions for the thermal atomic layer deposition of MoSi2 on itself. The slab was cut from the crystal at rev-vdW-DF2's lattice (a = 4.612, c = 6.600 Å), and is 6.8 Å thick, with its lowest 45% of atoms held and Si outermost. In rev-vdW-DF2 it had the lowest surface energy, by only 0.7%, of 24 endings of 6 low-index faces that aren't polar, each in its smallest cell, at chemical potentials midway between those of the film's equilibria with its two neighbouring solids. In rev-vdW-DF2's tests of this slab with Cl, CO and an adatom, a finer k-mesh than the energies' moved an energy of adsorption by up to 0.02 eV (1.5%), a wider cell (where the site was the same) by 0.02 eV (1.3%), and more held layers by 0.03 eV (2.0%), where the percentages are of those energies' mean size. The solid MoSi2 of a cycle's reactions is the usual form, against which this one's static energy is +0.028 eV an atom in rev-vdW-DF2. The film is taken to be this form of the crystal, though it may grow in another, or be amorphous.", "method": "Plane-wave PAW DFT in our DFT code. rev-vdW-DF2 made the structures and vibrations, from starts that learned potentials proposed, and r²SCAN+rVV10, optB88-vdW and RPBE are single points on those structures. optB88-vdW is close kin to rev-vdW-DF2, so their agreement shows little, and RPBE has no dispersion, so it binds large fragments too weakly. A star marks what is adsorbed. Each fragment is alone in its cell on a clean face, where a film that grows is crowded and rough. Energies are electronic, with no zero-point energy unless they say so. The slab is Mo18Si42, with its lowest 27 atoms held, in a cell of 1.07 nm² by 22.5 Å, with a dipole correction. Its k-mesh is 2×2 shifted for structures and 3×3 for energies, which are extrapolated from a Gaussian smearing of 0.2 eV. Each energy had a search for lower electronic states. rev-vdW-DF2's also tested for a magnet, and the other methods have spin only where it found one. Wavenumbers are with the slab held still, so by the reduced mass the stretch of a bond to one of its atoms is too low, by up to about half where that atom is much the lighter. Reactants and products are each at their lowest found, and apart, from runs that aren't among those timed here. For a metal complex that any cycle doses, a whole silane, H2, O2, O3 and N2O, that is only among the forms in which it lands from the gas. Free molecules and solids were relaxed in rev-vdW-DF2 too, in cells and meshes of their own, and each method has one cutoff for them and the slab. Atoms count as bonded within 1.22 times the sum of their covalent radii plus 0.1 Å, and hollows of different stacking aren't told apart.", "search": "The learned potential PET-MAD began 18 scans and 40 guesses with the bonds half made, and refined the lowest, which it also tried at 24 other places. Another learned potential climbed from 32 copies of the lowest tops. DFT tried 3 of the lowest paths, and a lower one may exist. Moves between sites and conformers are taken to be faster than the step. One calculator jumped between all these structures, which is the likely cause of any warning on its trajectory's energy.", "known_errors": ["Against 15 barriers of small molecules on Ru, Rh, Ir and NiAl, derived from measurements (three are those of functionals that match molecular beams, one of them RPBE), the mean absolute error was 0.41 eV (46% of the mean size) in rev-vdW-DF2, 0.50 (55%) in r²SCAN+rVV10, 0.35 (39%) in optB88-vdW and 0.16 (18%) in RPBE. On average rev-vdW-DF2 put the 7 from the gas 0.56 eV (77%) too low, the 5 splittings on the surface 0.29 eV (31%) too low and the 3 recombinations 0.28 eV (22%) too high. In rev-vdW-DF2, 29 differences between them of over 0.2 eV (0.87 on average) were 58% off, and 86% had the right sign. So rev-vdW-DF2 missed our pass mark (0.2 eV and 25%, with differences under 50% off and 85% right in sign). RPBE met it. Trends between faces are barely tested. No measured case had a halogen, a precursor or a large ligand, or was on Mo or a silicide.", "In all 26 whole reactions that were checked against tabulated enthalpies (of metal halides, carbonyls and RuO₄), all four methods put the way from the gaseous precursor to the film too far uphill, by a mean 1.6 to 1.9 eV a molecule (47% to 57% of the mean size). Their spread doesn't show this error, and how it's shared among the steps is unknown.", "A random 162 steps were searched again on PET-MAD alone, about three times as hard and from another seed. In rev-vdW-DF2 its top was over 0.1 eV lower (about 14% of a typical barrier) in 24, and that much higher in 11. Only 10 of the lower ones were converged saddles that lead to the products, and those were at most 0.5 eV lower.", "As a test of the program alone, VASP made r²SCAN+rVV10 single points on the same structures for 1099 steps of smaller fragments without spin. Its barriers differed from our DFT code's by a mean 0.004 eV (0.6% of their mean size), and by at most 0.03."], "outcome": "The top is a saddle that was converged on DFT's forces, with a negative curvature along its mode. DFT relaxations from its two sides gave the structures before and after it. Those could stop at 0.05 eV/Å, so either may be a shelf and no true minimum.", "top_above_the_reactants_eV": {"rev-vdW-DF2": 0.8, "r²SCAN+rVV10": 0.62, "optB88-vdW": 0.8, "RPBE": 0.76, "range": "0.18 eV, 24% of their mean size (0.18 eV without RPBE)"}, "top_above_the_free_molecule_eV": {"rev-vdW-DF2": -2.35, "r²SCAN+rVV10": -2.64, "optB88-vdW": -2.37, "RPBE": -0.57, "range": "2.07 eV, 104% of their mean size (0.29 eV without RPBE)", "signs": "agree"}, "reaction_energy_eV": {"rev-vdW-DF2": -0.17, "r²SCAN+rVV10": -0.25, "optB88-vdW": -0.14, "RPBE": -0.21, "range": "0.11 eV, 57% of their mean size (0.11 eV without RPBE)", "signs": "agree"}, "rates": {"about": "By transition-state theory, at kT/h over the highest in free energy of the top and the two sides, with no tunnelling, diffusion or count of equivalent paths. Where two fragments meet, a constant is per site, and is to be multiplied by both coverages. The adsorbate's atoms vibrate harmonically on a rigid slab, with imaginary modes and those under 50 cm⁻¹ raised to that, which understates the entropy of what is loosely bound.", "°C": [200, 300, 400], "forward": {"rev-vdW-DF2_zero_point_change_to_the_top_eV": -0.01, "rev-vdW-DF2_prefactor_over_the_top_at_300_°C_per_s": "2.9e+12", "log10_rate_constant_per_s": {"rev-vdW-DF2": [4.1, 5.6, 6.6], "r²SCAN+rVV10": [6.0, 7.1, 7.9], "optB88-vdW": [4.1, 5.6, 6.6], "RPBE": [4.5, 5.9, 6.9], "range": [1.9, 1.5, 1.3], "range_without_RPBE": [1.9, 1.5, 1.3]}}, "backward": {"rev-vdW-DF2_zero_point_change_to_the_top_eV": -0.01, "rev-vdW-DF2_prefactor_over_the_top_at_300_°C_per_s": "4.2e+12", "log10_rate_constant_per_s": {"rev-vdW-DF2": [2.4, 4.2, 5.5], "r²SCAN+rVV10": [3.5, 5.1, 6.2], "optB88-vdW": [2.7, 4.5, 5.7], "RPBE": [2.4, 4.2, 5.5], "range": [1.1, 0.9, 0.7], "range_without_RPBE": [1.1, 0.9, 0.7]}}, "from_the_gas": {"about": "Of an ideal gas that is trapped at every collision, and then either leaves or takes this step, on 15 sites a nm².", "collisions_per_site_and_s_at_10_Pa": [5500.0, 5000.0, 4600.0], "log10_chance_per_collision": {"rev-vdW-DF2": [0.0, 0.0, 0.0], "r²SCAN+rVV10": [0.0, 0.0, 0.0], "optB88-vdW": [0.0, 0.0, 0.0], "RPBE": [-1.6, -2.5, -3.0], "range": [1.6, 2.5, 3.0], "range_without_RPBE": [0.0, 0.0, 0.0]}}}, "in_rev-vdW-DF2": {"apart": {"MoOCl3*": "Mo to 2 Mo and 3 Si; Cl to 1 Si (×2); O to 1 Mo and 1 Si", "MoCl3*": "Mo to 2 Mo and 3 Si; Cl to 1 Si; Cl to 1 Mo and 1 Si", "O*": "O to 2 Si"}, "along_the_path": {"before": {"eV_against_the_top_on_the_structures_mesh": -0.11, "parting_Mo1–O5_Å": 2.35, "bonded": "Mo to 1 Mo and 4 Si; Cl to 1 Si; Cl to 1 Mo; O to 2 Si"}, "top": {"eV_against_the_top_on_the_structures_mesh": 0.0, "parting_Mo1–O5_Å": 2.72, "bonded": "Mo to 1 Mo and 4 Si; Cl to 1 Si; Cl to 1 Mo and 1 Si; O to 2 Si"}, "after": {"eV_against_the_top_on_the_structures_mesh": -0.55, "parting_Mo1–O5_Å": 3.37, "bonded": "Mo to 2 Mo and 4 Si; Cl to 1 Si (×2); Cl to 1 Mo; O to 2 Si"}}, "at_the_top": {"bonds_to_the_slab_Å": {"Mo1–Si(s)": [2.43, 2.46, 2.54, 2.78], "Mo1–Mo(s)": [2.98], "Cl3–Si(s)": [2.2], "Cl4–Mo(s)": [2.51], "Cl4–Si(s)": [2.64], "O5–Si(s)": [1.71, 1.73]}, "own_bonds_Å": {"Mo1–Cl2": 2.34, "Mo1–Cl3": 2.65, "Mo1–Cl4": 2.6}, "bader_charge_e": -2.46, "bader_charges_e": {"Mo1": 0.8, "Cl2": -0.51, "Cl3": -0.64, "Cl4": -0.55, "O5": -1.57}, "work_function_eV": {"clean": 5.07, "with_it": 5.6}, "d_band_centre_of_the_bonded_atoms_when_clean_eV": -0.1, "largest_move_of_a_slab_atom_Å": 1.0, "wavenumbers_cm-1": "82i 72 78 95 116 139 167 170 178 204 231 274 349 473 570", "structure_Å": "Mo1 0.00 0.00 0.92; Cl2 -0.04 0.95 3.06; Cl3 0.16 -2.31 2.22; Cl4 2.59 -0.11 1.14; O5 -2.29 1.47 0.87; Mo(s) 1.94 -0.87 -1.17; Si(s) 0.09 0.93 -1.32; Si(s) -2.38 -0.17 0.33; Si(s) 0.75 2.59 0.23; Si(s) 0.07 -2.37 0.01; Si(s) 3.08 2.33 0.24; Si(s) -2.97 2.13 -0.55"}}, "notes_on_the_results": {"doubts": ["MoCl3* moves an atom of the slab by 0.91 Å, so it doesn't simply lie on the face as that was cut.", "The top moves an atom of the slab by 1.0 Å, so it doesn't simply lie on the face as that was cut."]}, "run_times": ["a search for a fragment's poses with the learned potential PET-MAD (65 atoms): 875 s on 16 vCPUs (Intel Xeon).", "a search for a step's saddles with the learned potential PET-MAD (65 atoms): 974 s on 16 vCPUs (Intel Xeon).", "rev-vdW-DF2 search for a saddle and its ends in our DFT code, with the learned potential PET-MAD choosing the steps, 2 runs (65 atoms): 338 to 423 s each on 16 vCPUs (AMD EPYC).", "rev-vdW-DF2 relaxation of a slab in our DFT code (60 atoms): 35 s on 16 vCPUs (Intel Xeon).", "rev-vdW-DF2 single point on a slab in our DFT code, with a search for lower electronic states, 3 runs (60 to 65 atoms): 17 to 254 s each on 16 vCPUs (AMD EPYC, Intel Xeon).", "r²SCAN+rVV10 single point on a slab in our DFT code, with a search for lower electronic states, 2 runs (60 to 65 atoms): 61 to 141 s each on 16 vCPUs (AMD EPYC, Intel Xeon).", "optB88-vdW single point on a slab in our DFT code, with a search for lower electronic states, 2 runs (60 to 65 atoms): 99 to 101 s each on 16 vCPUs (Intel Xeon).", "RPBE single point on a slab in our DFT code, with a search for lower electronic states, 2 runs (60 to 65 atoms): 24 to 34 s each on 16 vCPUs (AMD EPYC, Intel Xeon).", "searches for saddles and their ends with a learned potential, and not DFT (65 atoms): 40 s on one shared H100.", "rev-vdW-DF2 force constants of an adsorbate by finite differences in our DFT code (65 atoms): 210 s on 16 vCPUs (AMD EPYC)."]}